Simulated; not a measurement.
{"material": "amorphous Ti₅₆Ta₃₇Lu₇ oxide", "nominal_atomic_percent": {"Lu": 2.22, "O": 68.25, "Ta": 11.75, "Ti": 17.78}, "how_its_cells_were_made": "The learned potential PET-MAD-S 1.6 cooled 6 melts of about 101 atoms (starting temperature 3500 to 4200 K) at 78 to 93 K/ps, with its pressure corrected to DFT's, to 45% of their starting temperature, and then to 300 K in a few ps. VASP, in r²SCAN+rVV10 without spin, then relaxed each glass's atoms and volume at 0 K. Springs kept the hot anions from pairing. So fast a quench leaves more disorder than a real glass has, and the composition may really crystallise or unmix.", "cell": "Number 2 of 6. One cell's values scatter about the glass's.", "atoms_in_the_cell": {"Lu": 2, "O": 69, "Ta": 12, "Ti": 18}, "structure": {"method": "A learned potential's quench, last relaxed in r²SCAN+rVV10 by our DFT code.", "cubic_cell_side_angstrom": 10.939, "positions_angstrom": {"Lu": [[0.73, 3.32, 9.9], [4.48, 7.3, 7.02]], "O": [[7.0, 4.42, 6.19], [5.73, 6.31, 0.82], [0.8, 6.79, 2.88], [2.98, 8.58, 7.86], [10.07, 3.28, 6.66], [5.8, 8.8, 6.44], [10.11, 1.01, 2.18], [3.78, 8.22, 10.44], [4.04, 5.03, 7.39], [7.66, 7.11, 5.97], [1.11, 3.82, 0.99], [4.04, 0.66, 3.76], [5.43, 0.61, 9.99], [8.77, 1.29, 5.5], [8.87, 7.63, 9.33], [3.36, 2.02, 0.15], [10.5, 4.06, 2.71], [5.85, 3.8, 10.72], [9.43, 5.65, 7.44], [0.97, 8.98, 5.96], [9.36, 6.19, 2.11], [9.72, 8.01, 4.43], [1.91, 9.32, 3.44], [7.32, 4.53, 8.94], [6.67, 4.83, 3.22], [7.98, 1.56, 10.69], [1.82, 6.57, 0.7], [5.7, 6.58, 8.54], [3.9, 5.03, 1.91], [2.54, 2.84, 2.99], [7.96, 4.11, 1.12], [8.26, 2.49, 3.33], [10.5, 10.85, 4.61], [3.49, 9.93, 5.42], [5.5, 9.23, 3.87], [10.59, 9.2, 2.26], [9.46, 3.12, 9.41], [7.99, 10.55, 8.84], [4.29, 10.57, 1.57], [7.33, 7.45, 3.59], [10.37, 5.54, 10.72], [3.18, 10.56, 9.85], [4.82, 2.9, 8.46], [3.78, 5.38, 10.11], [5.22, 2.63, 2.11], [0.74, 5.0, 8.51], [1.37, 0.8, 6.34], [7.99, 10.15, 3.61], [0.35, 6.21, 5.78], [1.84, 3.8, 6.15], [3.52, 7.98, 2.15], [8.39, 9.64, 6.21], [9.64, 10.27, 10.66], [7.57, 2.17, 7.78], [8.89, 5.21, 4.62], [1.38, 9.33, 0.44], [6.27, 0.41, 6.03], [9.85, 0.84, 7.72], [8.26, 8.52, 1.01], [0.13, 1.26, 10.49], [5.11, 6.4, 5.14], [6.33, 9.02, 10.36], [2.31, 2.58, 8.6], [3.72, 0.52, 7.47], [1.13, 10.15, 8.48], [0.23, 2.31, 4.33], [1.63, 0.85, 1.81], [4.25, 2.49, 5.73], [0.67, 7.59, 9.21]], "Ta": [[3.63, 1.62, 2.06], [0.28, 5.52, 1.48], [8.61, 4.22, 2.94], [3.87, 6.63, 0.67], [8.28, 3.86, 7.4], [7.03, 8.84, 5.08], [3.8, 1.45, 9.29], [7.94, 0.33, 7.04], [0.13, 10.76, 0.97], [4.77, 9.95, 10.78], [5.63, 4.47, 1.61], [5.22, 4.87, 9.0]], "Ti": [[6.7, 5.83, 4.9], [8.83, 7.92, 2.56], [1.98, 8.92, 9.4], [7.78, 3.28, 10.43], [0.43, 4.69, 6.77], [10.73, 1.49, 5.95], [0.24, 9.22, 4.37], [1.62, 8.16, 1.98], [9.51, 6.59, 5.62], [3.35, 3.34, 7.03], [3.88, 9.69, 3.5], [10.3, 6.45, 9.11], [4.49, 0.68, 5.75], [9.39, 0.97, 9.56], [2.13, 10.09, 6.87], [0.79, 2.45, 2.66], [8.95, 0.69, 3.71], [8.17, 9.03, 10.17]]}}, "density": {"method": "The volume that VASP's r²SCAN+rVV10 gave after the learned potential's quench.", "known_error": "It was 4% from the measured density (root mean square) in 45 oxide glasses and dense films.", "g_per_cm3": 5.69}, "thermal_conductivity": {"method": "Calculated by the harmonic theory of Allen and Feldman, in r²SCAN+rVV10 without spin, by our plane-wave PAW DFT code. That relaxed the cell's atoms again at its volume, to 0.003 eV/Å, and found its force constants by perturbation theory, at 500 eV and Γ. They were interpolated to 4×4×4 wavevectors, with the long-ranged forces of the Born charges. A mode's diffusivity sums its couplings to the others by the heat flux, and we gave that sum's delta function a Gaussian's standard deviation of 1.2 meV, which is four spacings of the lower half of the modes. The modes have Bose–Einstein statistics, and the structure is frozen at every temperature. Anharmonicity, the long free paths of sound waves, any electrons' heat and a film's interfaces are left out.", "known_error": "It usually reads low, and it failed its check on films. For about 55 bulk oxide glasses at room temperature, it gave a median 0.8 of the measured value, and 0.65 to 1.1 for eight in ten. About a quarter of those were measured as diffusivities, which we multiplied by our own heat capacities. For 19 oxide and nitride films the median was 0.8 too, but that range was 0.5 to 1.6, and it predicted the changes between one laboratory's films no better than assuming none. In–Zn and In–Ga–Zn oxides read 0.45 to 0.75, and no oxide of Hf or Zr could be checked. Other temperatures are nearly unchecked, and the cold values can be much lower still, as Si₃N₄'s was at 100 K.", "at_300_k_w_per_m_k": 0.755, "along_x_y_and_z_at_300_k_w_per_m_k": [0.675, 0.784, 0.805], "by_temperature_w_per_m_k": {"100 K": 0.35, "150 K": 0.496, "200 K": 0.608, "250 K": 0.692, "300 K": 0.755, "400 K": 0.837, "500 K": 0.884, "600 K": 0.913}}, "dielectric_response": {"method": "Perturbation theory in r²SCAN+rVV10 by our DFT code, on a shifted 2×2×2 mesh, with the ions' part from the harmonic modes at Γ. One soft mode can dominate that part in a cell.", "known_error": "These weren't themselves checked against measurements. In 356 oxide cells both constants were a median 2% above those of a method in VASP, whose static constant erred by about 25% against measured oxides. That one was 1.6 to 1.8 times too high for five of nine films with much La or Zr, and only 0.4 to 0.6 of the four highest measured constants, those of Nb₂O₅, SrTa₂O₆, LaLuO₃ and a bismuth borate.", "electronic_dielectric_constant": 4.63, "static_dielectric_constant": 21.3, "mean_born_charges_e": {"Lu": 3.97, "O": -2.5, "Ta": 6.26, "Ti": 4.97}}, "run_times": ["r²SCAN+rVV10 relaxation, perturbation theory with a field and Allen–Feldman sums in our DFT code (101 atoms): 674 s on 16 vCPUs (AMD EPYC)."]}